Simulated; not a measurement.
{"series": "Loss of Br from ReBrₙ as a radical, in the gas", "what_changes": "the number of ligands, n", "about": "These values are gathered from the members' own records, and the series may have further members that aren't given here. A pair of members is compared in the methods that have both. The methods disagree on it if two put it in opposite orders, each by more than any stated margin, and it's otherwise too close to tell if one is within that margin. Signs are counted likewise. A percentage is null where the mean size is within the margin. Agreement between methods doesn't show that they're right.", "quantities": [{"quantity": "the reaction's enthalpy at 298 K, in kJ/mol", "methods_and_checks": ["Single points, in Gaussian bases, on PBE0-D3(BJ) structures, with shared vibrational and spin–orbit terms. CCSD(T) is in a triple-zeta basis, with MP2's correction to quadruple zeta. A member may never have been made. The check that follows covers only the members that are marked as within it. On 30 measured transition metals' bond enthalpies (nearly all to F, Cl or methyl, and none of them to Zr or Hf), ωB97M-V is off by a mean of 18 kJ/mol (4.8%), and passes the marks that were set beforehand."], "members": [{"member": "ReBr6", "note": "It's within the check. ωB97M-V's reaction energy is 38 kJ/mol below CCSD(T)'s 55 (both electronic), so the main value is unsure. ReBr6 has a degenerate ground state, whose spin–orbit lowering (about 16 kJ/mol to first order) is treated only roughly, and may be missed in part or wholly. Every method shares that error. The DFT code warned of ReBr6 in CCSD(T) (reference not lowest), so that method's value is less sure.", "ωB97M-V": 9.0, "PBE0-D3(BJ)": 61.8, "r²SCAN-D4": 98.5, "ωB97M(2)": 61.5, "CCSD(T)": 47.0}, {"member": "ReBr5", "note": "It's within the check. In ωB97M-V the doublet of ReBr4 is only 20 kJ/mol higher, which is too little to be sure of its spin.", "ωB97M-V": 173.3, "PBE0-D3(BJ)": 201.0, "r²SCAN-D4": 216.2, "ωB97M(2)": 206.9, "CCSD(T)": 195.3}, {"member": "ReBr4", "note": "It's within the check. In ωB97M-V the doublet of ReBr4 is only 20 kJ/mol higher, which is too little to be sure of its spin.", "ωB97M-V": 238.4, "PBE0-D3(BJ)": 259.4, "r²SCAN-D4": 276.4, "ωB97M(2)": 266.0, "CCSD(T)": 249.7}, {"member": "ReBr3", "note": "It's within the check.", "ωB97M-V": 249.6, "PBE0-D3(BJ)": 262.9, "r²SCAN-D4": 277.7, "ωB97M(2)": 263.2, "CCSD(T)": 250.2}, {"member": "ReBr2", "note": "It's within the check. The methods disagree on the spin of ReBr: the septet is lower in PBE0-D3(BJ) and r²SCAN-D4 and ωB97M(2). Every value is for the quintet. Its own record has more doubts.", "ωB97M-V": 378.4, "PBE0-D3(BJ)": 421.4, "r²SCAN-D4": 435.1, "ωB97M(2)": 405.3, "CCSD(T)": 399.9}, {"member": "ReBr", "note": "It's within the check. The methods disagree on the spin of ReBr: the septet is lower in PBE0-D3(BJ) and r²SCAN-D4 and ωB97M(2). Every value is for the quintet. Its own record has more doubts.", "ωB97M-V": 232.9, "PBE0-D3(BJ)": 255.1, "r²SCAN-D4": 268.2, "ωB97M(2)": 248.1, "CCSD(T)": 229.6}], "agreement": {"margin": 4.0, "all methods": {"on_each_member's_sign": {"agree": 6, "disagree": 0}, "on_each_pair's_order": {"agree": 14, "disagree": 0, "too_close_to_tell": 1}}, "PBE0-D3(BJ) against ωB97M-V": {"on_each_member's_sign": {"agree": 6, "disagree": 0}, "on_each_pair's_order": {"agree": 14, "disagree": 0, "too_close_to_tell": 1}, "mean_difference": 30.0, "mean_absolute_difference_as_percent_of_the_mean_size": 14.0, "mean_absolute_difference_in_changes_between_members_as_percent_of_their_mean_size": 12.9}, "r²SCAN-D4 against ωB97M-V": {"on_each_member's_sign": {"agree": 6, "disagree": 0}, "on_each_pair's_order": {"agree": 14, "disagree": 0, "too_close_to_tell": 1}, "mean_difference": 48.4, "mean_absolute_difference_as_percent_of_the_mean_size": 22.7, "mean_absolute_difference_in_changes_between_members_as_percent_of_their_mean_size": 18.1}, "ωB97M(2) against ωB97M-V": {"on_each_member's_sign": {"agree": 6, "disagree": 0}, "on_each_pair's_order": {"agree": 14, "disagree": 0, "too_close_to_tell": 1}, "mean_difference": 28.2, "mean_absolute_difference_as_percent_of_the_mean_size": 13.2, "mean_absolute_difference_in_changes_between_members_as_percent_of_their_mean_size": 12.0}, "CCSD(T) against ωB97M-V": {"on_each_member's_sign": {"agree": 6, "disagree": 0}, "on_each_pair's_order": {"agree": 14, "disagree": 0, "too_close_to_tell": 1}, "mean_difference": 15.0, "mean_absolute_difference_as_percent_of_the_mean_size": 7.5, "mean_absolute_difference_in_changes_between_members_as_percent_of_their_mean_size": 13.5}}}, {"quantity": "the length of the bond that breaks, in Å", "methods_and_checks": ["Relaxed in PBE0-D3(BJ), in the DFT code. On 33 measured gas-phase bond lengths, PBE0-D3(BJ) is off by a mean of 0.009 Å (0.5%), and passes the marks that were set beforehand."], "members": [{"member": "ReBr6", "PBE0-D3(BJ)": 2.433}, {"member": "ReBr5", "PBE0-D3(BJ)": 2.449}, {"member": "ReBr4", "PBE0-D3(BJ)": 2.37}, {"member": "ReBr3", "PBE0-D3(BJ)": 2.383}, {"member": "ReBr2", "PBE0-D3(BJ)": 2.416}, {"member": "ReBr", "PBE0-D3(BJ)": 2.319}]}]}